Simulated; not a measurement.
{"property": "core-level binding energies and their shifts (XPS)", "surface": "α-cristobalite SiO₂(101) with 4.9 single silanols per nm²", "species": "Sn(OMe)4 (tetramethoxotin), adsorbed whole. Its Sn is bonded to 2 O of the surface. It accepts 3 hydrogen bonds.", "structure_from": "r²SCAN+rVV10 in our DFT code relaxed it, after a search with a learned potential. It's the lowest structure found in which the adsorbate stays whole, and its reactions, which may lead lower, weren't searched for. In that functional it lies at -1.75 eV from the clean slab and the free adsorbate.", "series": ["Core levels after adsorption of compounds of Sn on α-cristobalite SiO₂(101) with 4.9 single silanols per nm², changing the ligands", "Core levels after adsorption of the compounds M(OMe)4 on α-cristobalite SiO₂(101) with 4.9 single silanols per nm², changing the central atom M", "Core levels after adsorption of Sn(OMe)4 on the metals, nitrides and oxides that meet in selective deposition, changing the surface"], "slab": "The slab was cut from the bulk crystal, with two sheets of tetrahedra. Its lowest layers are held at the bulk's places, and their cut bonds are capped with H. Its top was annealed with the learned potential PET-MAD-S 1.6, and r²SCAN+rVV10 then chose among several forms. Here its cell has 68 O, 32 Si, 28 H, Sn and 4 C in all, on 1.63 nm², which makes 0.61 of the added species per nm².", "definition": "A binding energy is the energy that takes one electron out of that atom's core shell, with the other electrons relaxed and the nuclei held, as in the main line of an X-ray photoelectron spectrum (XPS). It counts from the clean face's vacuum level, with the substrate's own lines held where they are on the clean face, as spectra are aligned in practice. A measured spectrum counts from the sample's Fermi level, and so lies several eV lower, so it's the distances between the lines here, the substrate's included, that compare with one. A shift is this line less the other, so that a positive one is a higher binding energy. Its initial-state part is the change in the depth of the shell's Kohn–Sham level without a hole, and its final-state part is the rest, which is negative where the hole is better screened. Satellites, multiplets and vibrations are left out.", "method": "Plane-wave PAW DFT in VASP 6.6.1, in r²SCAN, HSE06 and PBEsol, all on that one structure, with a cutoff of 450 eV, real-space projectors, Gaussian smearing of 0.05 eV, the Γ point, and the Coulomb kernel cut off across the vacuum. The PAW files are O, Si_GW, H, Sn_d and C. Each energy is the difference of two self-consistent total energies, with and without the hole (ΔSCF). The hole is spherical and has no spin, and the rest of the core is frozen. The runs have no spin. The electron leaves the slab. Our own classical correction turns the thin slab, with a hole in every cell, into a thick solid with one hole. It treats the hole as a charge in a layered dielectric (after Komsa and Pasquarello, Phys. Rev. Lett. 110, 095505, 2013), whose permittivity is the slab's own answer to a field in r²SCAN. With a hole the bands' fillings are held, with few or no empty bands, so VASP's warnings of too few bands and of their order are expected. The energy is minimised until a step gains under 3 meV, or for at most 16 steps (twice, if those still gain over 30), in PBEsol from the ground state's orbitals, and then in each other functional from the last one's. That aims at the state which grows out of the ground state, though where the hole pulls an empty level down, electrons can drift into it. Charges are Bader's, from critic2, and count the hole's own. They're only a rough guide to a shift, since a hole makes its atom's basin swell, and the border between two atoms of one element moves easily. So a species' gain of Bader electrons overstates what the hole draws from the slab, most of all where its atom is bonded to the surface. A bond here is a distance within about 0.4 Å of the sum of two covalent radii.", "scale": "The calculation gives only differences, so each functional is made to match one measured line of each element, which no shift depends on: Sn 3d5/2 at 484.9 eV from the Fermi level in white tin (as given by the X-Ray Data Booklet), with HSE06 made to match r²SCAN on SnMe4 gas instead; O 1s at 539.9 eV in H2O gas (as given by Ozaki et al., 2016); C 1s at 290.84 eV in CH4 gas (as given by Wang and Chong, 2025); Si 2p3/2 at 107.1 eV in SiH4 gas (our estimate from the 107.3 eV that Ozaki et al., 2016 give for Si 2p, which we take for the doublet's centre). ", "known_errors": "Our lab check was on OH, water and small molecules on oxides, half of them on TiO₂. r²SCAN missed 14 measured shifts between two lines of one element in one sample by 0.30 eV on average, or 11% of their mean size (HSE06 by 0.31 eV and PBEsol by 0.29 eV), and by 1.1 at most, and had the right sign in 14 of the 14 of 0.2 eV or more. It missed 4 distances between lines of unlike elements by 0.34 eV on average, or 0.16% (HSE06 by 0.26 eV and PBEsol by 0.53 eV), and by 0.5 at most. That met our own marks. It had no case like this one, with such a species on this sort of substrate, so these values' errors may be larger. The scale of Sn is set in a metallic crystal, and carries over to other materials less well. On such scales r²SCAN's binding energies of gases were off from measurements by -0.1 to +0.1 eV for Sn, -1.2 to -0.3 eV for Ti, -1.1 to -0.3 eV for Cr, +0.3 to +0.4 eV for Fe and +0.2 to +0.9 eV for Co (at most 0.3%), and no other element was tested. A distance between such a line and another element's has that error too, and shifts between like compounds should be surer. On the molecules by which we chose the PAW files, r²SCAN's shifts differed on average from those of all-electron PySCF, whose whole core relaxes, by 0.03 eV for Sn (1%; 5 molecules; 0.17 eV in the final-state part alone), 0.03 eV for O (2%; 8 molecules; 0.05 eV in the final-state part alone), 0.05 eV for C (1%; 10 molecules; 0.03 eV in the final-state part alone) and 0.18 eV for Si (7%; 6 molecules; 0.11 eV in the final-state part alone). In tests on a few insulators and semiconductors, a line moved by 0.03 eV on average and 0.16 at most with the holes twice as far apart, at the same coverage (21 holes, in PBEsol); by 0.03 eV on average and 0.10 at most with a thicker slab (9 holes, in PBEsol); by 0.01 eV on average and 0.08 at most with a finer k-mesh (15 holes, in PBEsol); by 0.03 eV on average and 0.13 at most with a cutoff of 600 eV and exact projectors (9 holes, in r²SCAN). Between our thin slabs of one compound, the distance of the substrate's own lines from each other varies by up to about 0.4 eV (0.7 in SrTiO₃). No shift of a surface species from a free molecule was checked against measurements, and such a one also has the error of the face's vacuum level. The lines are for this coverage, and include the field of the species in the other cells. In three PBEsol tests outside metals, a quarter of the coverage moved a line by 0.14 to 0.37 eV, or 14 to 27% of the species' change to the vacuum level. A line also depends on its structure: bonds 0.02 Å shorter moved one molecule's Hf 4f by 0.22 eV.", "substrate": {"about": "Its own lines are of a hole on one atom near the clean slab's middle, which is only 4 Å under its outermost atoms, moved by their initial-state shifts to the mean of that element's atoms there.", "binding_energy_eV": {"Si 2p3/2": {"r²SCAN": 108.64, "HSE06": 108.69, "PBEsol": 108.4}, "O 1s": {"r²SCAN": 537.97, "HSE06": 537.95, "PBEsol": 537.94}}, "electronic_permittivity_in_the_slab's_middle_in_r²SCAN": 2.2, "change_of_the_vacuum_level_from_the_clean_face's_in_r²SCAN_eV": -0.25}, "lines": [{"line": "Sn 3d5/2", "atom": "Sn1", "which_is": "Sn in Sn(OMe)4, bonded to 4 O, and to 2 O of the surface", "atoms_like_it_with_itself": 1, "bond_lengths_ang": {"O": [1.98, 1.99, 2.0, 2.0], "surface O": [2.3, 2.41]}, "height_over_the_clean_face's_outermost_heavy_atom_ang": 1.4, "binding_energy_eV": {"r²SCAN": 492.64, "HSE06": 492.8, "PBEsol": 492.38}, "shifts": [{"from": "free Sn(OMe)4's Sn bonded to 4 O", "eV": {"r²SCAN": -0.2, "HSE06": -0.21, "PBEsol": -0.26}, "initial-state_part_in_r²SCAN_eV": 0.51, "final-state_part_in_r²SCAN_eV": -0.71}], "in_r²SCAN": {"bader_charge_without_and_with_the_hole_e": [2.5, 2.79], "species'_gain_of_bader_electrons_with_the_hole": 0.18, "correction_for_the_hole's_images_already_included_eV": 2.24}}, {"line": "O 1s", "atom": "O2", "which_is": "O in Sn(OMe)4, bonded to C and Sn", "atoms_like_it_with_itself": 4, "bond_lengths_ang": {"C": [1.42], "Sn": [2.0]}, "hydrogen_bonds": ["accepted from O, 1.89 Å from the H"], "height_over_the_clean_face's_outermost_heavy_atom_ang": 2.2, "binding_energy_eV": {"r²SCAN": 536.91, "HSE06": 536.91, "PBEsol": 537.03}, "shifts": [{"from": "the substrate's own line", "eV": {"r²SCAN": -1.06, "HSE06": -1.04, "PBEsol": -0.91}, "initial-state_part_in_r²SCAN_eV": -0.6, "final-state_part_in_r²SCAN_eV": -0.46}, {"from": "free Sn(OMe)4's O bonded to C and Sn", "eV": {"r²SCAN": -0.47, "HSE06": -0.49, "PBEsol": -0.45}, "initial-state_part_in_r²SCAN_eV": 0.11, "final-state_part_in_r²SCAN_eV": -0.58}], "in_r²SCAN": {"bader_charge_without_and_with_the_hole_e": [-1.2, -0.71], "species'_gain_of_bader_electrons_with_the_hole": 0.12, "range_of_the_like_atoms'_initial-state_shifts_from_this_one_eV": [-0.14, 0.27], "correction_for_the_hole's_images_already_included_eV": 2.3}}, {"line": "C 1s", "atom": "C3", "which_is": "C in Sn(OMe)4, bonded to 3 H and O", "atoms_like_it_with_itself": 4, "bond_lengths_ang": {"H": [1.09, 1.09, 1.1], "O": [1.43]}, "height_over_the_clean_face's_outermost_heavy_atom_ang": 1.4, "binding_energy_eV": {"r²SCAN": 291.55, "HSE06": 291.57, "PBEsol": 291.47}, "shifts": [{"from": "free Sn(OMe)4's C bonded to 3 H and O", "eV": {"r²SCAN": -0.53, "HSE06": -0.54, "PBEsol": -0.55}, "initial-state_part_in_r²SCAN_eV": 0.21, "final-state_part_in_r²SCAN_eV": -0.74}], "in_r²SCAN": {"bader_charge_without_and_with_the_hole_e": [0.52, -0.56], "species'_gain_of_bader_electrons_with_the_hole": 0.09, "range_of_the_like_atoms'_initial-state_shifts_from_this_one_eV": [-0.03, 0.02], "correction_for_the_hole's_images_already_included_eV": 2.21}}, {"line": "O 1s", "atom": "O4", "which_is": "surface O bonded to H and Si, and to Sn of the species", "atoms_like_it_with_itself": 1, "bond_lengths_ang": {"H": [0.98], "Si": [1.65], "species Sn": [2.41]}, "hydrogen_bonds": ["donated to O, 1.89 Å from the H"], "height_over_the_clean_face's_outermost_heavy_atom_ang": -0.3, "binding_energy_eV": {"r²SCAN": 538.77, "HSE06": 538.75, "PBEsol": 538.65}, "shifts": [{"from": "the substrate's own line", "eV": {"r²SCAN": 0.79, "HSE06": 0.8, "PBEsol": 0.71}, "initial-state_part_in_r²SCAN_eV": 0.84, "final-state_part_in_r²SCAN_eV": -0.05}], "in_r²SCAN": {"bader_charge_without_and_with_the_hole_e": [-1.47, -0.89], "correction_for_the_hole's_images_already_included_eV": 2.09}}, {"line": "O 1s", "atom": "O5", "which_is": "surface O bonded to H and Si, and to Sn of the species", "atoms_like_it_with_itself": 1, "bond_lengths_ang": {"H": [0.97], "Si": [1.66], "species Sn": [2.3]}, "height_over_the_clean_face's_outermost_heavy_atom_ang": 0.1, "binding_energy_eV": {"r²SCAN": 539.5, "HSE06": 539.49, "PBEsol": 539.37}, "shifts": [{"from": "the substrate's own line", "eV": {"r²SCAN": 1.52, "HSE06": 1.54, "PBEsol": 1.43}, "initial-state_part_in_r²SCAN_eV": 1.36, "final-state_part_in_r²SCAN_eV": 0.16}], "in_r²SCAN": {"bader_charge_without_and_with_the_hole_e": [-1.45, -0.87], "correction_for_the_hole's_images_already_included_eV": 2.12}}], "agreement_of_the_functionals": {"shifts_whose_sign_they_agree_on": 6, "shifts_whose_sign_they_disagree_on": 0, "their_mean_span": "0.08 eV, or 10% of the shifts' mean size"}, "clean_face's_top_atoms'_binding_energies_in_r²SCAN_eV": ["O bonded to H and Si, 0.3 Å deep: 538.52", "O bonded to 2 Si, 1.3 Å deep: 538.13", "O bonded to 2 Si, 1.9 Å deep: 538.04", "O bonded to 2 Si, 2.9 Å deep: 537.98"], "structure": {"about": "In Å, with z along the outward normal. The atoms with lines are numbered, and the rest of the species and the slab's nearest atoms follow.", "cell_ang": [[12.857, 0.0, 0.0], [-2.052, 12.692, 0.0], [0.0, 0.0, 23.0]], "atoms": ["Sn1 0.00 0.00 0.00", "O2 -1.79 -0.35 0.81", "C3 0.75 2.90 -0.02", "O4 -1.64 -0.13 -1.75", "O5 1.82 0.30 -1.37", "C -0.59 -2.90 -0.14", "O 0.34 -1.90 -0.54", "H -0.70 -2.94 0.95", "H -0.21 -3.87 -0.48", "H -1.58 -2.74 -0.58", "C -2.30 0.55 1.80", "H -2.49 1.54 1.38", "H -1.60 0.66 2.64", "H -3.23 0.14 2.18", "C 1.57 -0.92 2.30", "O 1.40 0.16 1.39", "H 2.40 -0.68 2.96", "H 0.68 -1.08 2.92", "H 1.79 -1.86 1.79", "O -0.29 1.95 -0.29", "H 1.33 3.10 -0.93", "H 1.41 2.55 0.77", "H 0.28 3.83 0.29", "H 2.57 0.21 -0.76", "H -2.26 -0.31 -1.01", "H -1.49 2.78 -0.96", "H 1.54 -2.72 -1.29", "Si -1.83 -0.80 -3.25", "Si 2.06 0.94 -2.88", "O 0.70 1.73 -3.20", "O -1.26 0.31 -4.28", "O -2.14 3.40 -1.39", "O 3.33 1.91 -2.77", "O 2.18 -3.36 -1.71", "O -0.98 -2.15 -3.36", "O 2.23 -0.24 -3.95", "O -3.37 -1.18 -3.53", "O -2.14 -4.49 -2.76", "O 0.38 -4.34 -3.51", "O -0.46 5.05 -2.73", "Si -1.09 -3.73 -3.73", "Si -0.50 1.74 -4.30", "O 2.05 5.18 -3.51", "Si 1.92 -3.94 -3.19", "O 4.41 -1.41 -3.19"]}, "run_times": ["the ground state of a slab in VASP, in PBEsol and then r²SCAN and then HSE06, with its answer to a field (133 atoms): 1,502 s on 16 vCPUs (Intel Xeon).", "a core hole of a slab in VASP, in PBEsol and then r²SCAN and then HSE06, 5 runs (133 atoms): 756 to 930 s each on 16 vCPUs (AMD EPYC, Intel Xeon)."]}